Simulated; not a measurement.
{"property": "core-level binding energies and their shifts (XPS)", "surface": "bare NiSi(010), in the setting Pnma, whose b is the shortest axis", "species": "RuCp2 (bis(cyclopentadienyl)ruthenium), adsorbed whole. Its Ru is bonded to 1 Ni and 2 Si of the surface; 1 of its C is bonded to 1 Si of the surface; 2 of its C are each bonded to 1 Ni of the surface. Within the adsorbate 4 Ru–C bonds opened and 1 Ru–H bond formed.", "structure_from": "r²SCAN+rVV10 in our DFT code relaxed it, after a search with a learned potential. It's the lowest structure found in which the adsorbate stays whole, and its reactions, which may lead lower, weren't searched for. In that functional it lies at -2.29 eV from the clean slab and the free adsorbate.", "series": ["Core levels after adsorption of compounds of Ru on bare NiSi(010), in the setting Pnma, whose b is the shortest axis, changing the ligands", "Core levels after adsorption of the compounds MCp2 on bare NiSi(010), in the setting Pnma, whose b is the shortest axis, changing the central atom M", "Core levels after adsorption of RuCp2 on bare silicides and aluminides, changing the compound"], "slab": "The slab was cut from the bulk crystal, with 5 atomic layers. The lowest 2 are held at the bulk's places. Here its cell has 40 Ni, 40 Si, Ru, 10 C and 10 H in all, on 1.13 nm², which makes 0.89 of the added species per nm². This five-layer slab takes a (1×2) distortion of up to 0.5 Å, which is calculated and not a measured one, and an adsorbate can change it. The clean face is metastable, as a rearranged form of a slab of 80 atoms lies about 0.1 eV lower in r²SCAN+rVV10.", "definition": "A binding energy is the energy that takes one electron out of that atom's core shell, with the other electrons relaxed and the nuclei held, as in the main line of an X-ray photoelectron spectrum (XPS). It counts from the Fermi level. For a shift from a gas, the clean face's work function is added. A shift is this line less the other, so that a positive one is a higher binding energy. Its initial-state part is the change in the depth of the shell's Kohn–Sham level without a hole, and its final-state part is the rest, which is negative where the hole is better screened. Satellites, multiplets and vibrations are left out.", "method": "Plane-wave PAW DFT in VASP 6.6.1, in r²SCAN, RPBE and PBEsol, all on that one structure, with a cutoff of 450 eV, real-space projectors, Gaussian smearing of 0.15 eV, a shifted 3×3 mesh, and the Coulomb kernel cut off across the vacuum. The PAW files are Ni, Si_GW, Ru, C and H. Each energy is the difference of two self-consistent total energies, with and without the hole (ΔSCF). The hole is spherical and has no spin, and the rest of the core is frozen. The runs have no spin. The electron goes to the Fermi level. Our own classical correction, for a charge and its mirror image with the calculated dipole, takes out the repulsion of the hole's periodic images. Charges are Bader's, from critic2, and count the hole's own. They're only a rough guide to a shift, since a hole makes its atom's basin swell, and the border between two atoms of one element moves easily. So a species' gain of Bader electrons overstates what the hole draws from the slab, most of all where its atom is bonded to the surface. A bond here is a distance within about 0.4 Å of the sum of two covalent radii.", "scale": "The calculation gives only differences, so each functional is made to match one measured line of each element, which no shift depends on: Ru 3d5/2 at 280 eV from the Fermi level in ruthenium (as given by the X-Ray Data Booklet); C 1s at 290.84 eV in CH4 gas (as given by Wang and Chong, 2025); Ni 2p3/2 at 852.8 eV from the Fermi level in NiAl (as given by Hsu et al., 1988); Si 2p3/2 at 107.1 eV in SiH4 gas (our estimate from the 107.3 eV that Ozaki et al., 2016 give for Si 2p, which we take for the doublet's centre).", "known_errors": "Our lab check was on faces of metals, clean and with atoms or small molecules. r²SCAN missed 19 measured shifts of the substrate's own top atoms by 0.07 eV on average, or 20% of their mean size (RPBE by 0.06 eV and PBEsol by 0.06 eV), and by 0.1 at most, and had the right sign in 15 of the 15 of 0.2 eV or more. It missed 34 binding energies by 0.20 eV on average, or 0.05% (RPBE by 0.26 eV and PBEsol by 0.27 eV), and by 0.7 at most. In a change of those from one species or surface to another it missed by 0.29 eV, or 23% of the changes' mean size. That met our own marks. It had no case like this one, with such a species on this sort of substrate, so these values' errors may be larger. A transition metal's own line in a compound is less sure: r²SCAN missed 6 measured shifts of Ti, Cr, Fe and Co between gases by 0.45 eV on average, or 18% (HSE06 by 0.30 eV). The scale of Ru and Ni is set in a metallic crystal, and carries over to other materials less well. On such scales r²SCAN's binding energies of gases were off from measurements by -0.1 to +0.1 eV for Sn, -1.2 to -0.3 eV for Ti, -1.1 to -0.3 eV for Cr, +0.3 to +0.4 eV for Fe and +0.2 to +0.9 eV for Co (at most 0.3%), and no other element was tested. A distance between such a line and another element's has that error too, and shifts between like compounds should be surer. On the molecules by which we chose the PAW files, r²SCAN's shifts differed on average from those of all-electron PySCF, whose whole core relaxes, by 0.34 eV for Ru (5%; 3 molecules; 0.07 eV in the final-state part alone), 0.05 eV for C (1%; 10 molecules; 0.03 eV in the final-state part alone), 0.08 eV for Ni (8%; 3 molecules; 0.23 eV in the final-state part alone) and 0.18 eV for Si (7%; 6 molecules; 0.11 eV in the final-state part alone). In tests on Al, Cu or Ru, a line moved by 0.02 eV on average and 0.07 at most with the holes twice as far apart, at the same coverage (6 holes, in PBEsol); by 0.01 eV on average and 0.02 at most with a finer k-mesh (6 holes, in PBEsol); by 0.04 eV on average and 0.14 at most with a cutoff of 600 eV and exact projectors (6 holes, in r²SCAN). At the top of a tall species the holes' distance moved one by 0.11 eV. No thicker slab of a metal was tested. No shift of a surface species from a free molecule was checked against measurements, and such a one also has the error of the face's vacuum level. The lines are for this coverage, and include the field of the species in the other cells. In three PBEsol tests outside metals, a quarter of the coverage moved a line by 0.14 to 0.37 eV, or 14 to 27% of the species' change to the vacuum level. A line also depends on its structure: bonds 0.02 Å shorter moved one molecule's Hf 4f by 0.22 eV.", "doubts_on_the_structure": ["It counts as whole, but has 4 Ru–C bonds stretched by over 18%, and so has gone part of the way to a reaction."], "substrate": {"about": "Its own lines are of a hole in a supercell of 96 atoms of the bulk crystal, at the slab's calculated lattice. The scales' crystals have lattices of their own, so even a pure metal's line can differ a little from the one that sets its scale.", "binding_energy_eV": {"Ni 2p3/2": {"r²SCAN": 853.74, "RPBE": 853.68, "PBEsol": 853.66}, "Si 2p3/2": {"r²SCAN": 99.57, "RPBE": 99.68, "PBEsol": 99.77}}, "clean_face's_work_function_eV": {"r²SCAN": 4.72, "RPBE": 4.54, "PBEsol": 4.73}, "work_function_with_the_species_in_r²SCAN_eV": 3.7}, "lines": [{"line": "Ru 3d5/2", "atom": "Ru1", "which_is": "Ru in RuCp2, bonded to H and 6 C, and to 2 Si and Ni of the surface", "atoms_like_it_with_itself": 1, "bond_lengths_ang": {"H": [1.83], "C": [2.21, 2.23, 2.23, 2.23, 2.27, 2.32], "surface Si": [2.34, 2.43], "surface Ni": [2.95]}, "height_over_the_clean_face's_outermost_heavy_atom_ang": 1.6, "binding_energy_eV": {"r²SCAN": 280.08, "RPBE": 280.03, "PBEsol": 279.99}, "shifts": [{"from": "free RuCp2's Ru bonded to 10 C", "eV": {"r²SCAN": -0.96, "RPBE": -1.09, "PBEsol": -0.99}, "initial-state_part_in_r²SCAN_eV": 1.89, "final-state_part_in_r²SCAN_eV": -2.85}], "in_r²SCAN": {"bader_charge_without_and_with_the_hole_e": [0.0, -0.27], "species'_gain_of_bader_electrons_with_the_hole": 1.08, "correction_for_the_hole's_images_already_included_eV": 0.0}}, {"line": "C 1s", "atom": "C2", "which_is": "C in RuCp2, bonded to H, 2 C and Ru, and to Ni of the surface", "atoms_like_it_with_itself": 1, "bond_lengths_ang": {"H": [1.14], "C": [1.4, 1.5], "Ru": [2.32], "surface Ni": [2.31]}, "height_over_the_clean_face's_outermost_heavy_atom_ang": 1.8, "binding_energy_eV": {"r²SCAN": 284.68, "RPBE": 284.67, "PBEsol": 284.8}, "shifts": [{"from": "free RuCp2's C bonded to H, 2 C and Ru", "eV": {"r²SCAN": -0.69, "RPBE": -0.81, "PBEsol": -0.69}, "initial-state_part_in_r²SCAN_eV": 1.93, "final-state_part_in_r²SCAN_eV": -2.62}], "in_r²SCAN": {"bader_charge_without_and_with_the_hole_e": [-0.2, -1.19], "species'_gain_of_bader_electrons_with_the_hole": 0.79, "correction_for_the_hole's_images_already_included_eV": 0.0}}, {"line": "C 1s", "atom": "C3", "which_is": "C in RuCp2, bonded to H and 2 C, and to Si of the surface", "atoms_like_it_with_itself": 1, "bond_lengths_ang": {"H": [1.09], "C": [1.46, 1.5], "surface Si": [1.99]}, "height_over_the_clean_face's_outermost_heavy_atom_ang": 1.9, "binding_energy_eV": {"r²SCAN": 284.33, "RPBE": 284.33, "PBEsol": 284.4}, "shifts": [{"from": "free RuCp2's C bonded to H, 2 C and Ru", "eV": {"r²SCAN": -1.03, "RPBE": -1.15, "PBEsol": -1.09}, "initial-state_part_in_r²SCAN_eV": 1.1, "final-state_part_in_r²SCAN_eV": -2.13}], "in_r²SCAN": {"bader_charge_without_and_with_the_hole_e": [-0.53, -1.36], "species'_gain_of_bader_electrons_with_the_hole": 0.67, "correction_for_the_hole's_images_already_included_eV": -0.01}}, {"line": "C 1s", "atom": "C4", "which_is": "C in RuCp2, bonded to H and 2 C, and to Ni of the surface", "atoms_like_it_with_itself": 1, "bond_lengths_ang": {"H": [1.08], "C": [1.4, 1.44], "surface Ni": [2.36]}, "height_over_the_clean_face's_outermost_heavy_atom_ang": 2.4, "binding_energy_eV": {"r²SCAN": 284.21, "RPBE": 284.18, "PBEsol": 284.28}, "shifts": [{"from": "free RuCp2's C bonded to H, 2 C and Ru", "eV": {"r²SCAN": -1.15, "RPBE": -1.3, "PBEsol": -1.2}, "initial-state_part_in_r²SCAN_eV": 1.31, "final-state_part_in_r²SCAN_eV": -2.46}], "in_r²SCAN": {"bader_charge_without_and_with_the_hole_e": [-0.12, -1.27], "species'_gain_of_bader_electrons_with_the_hole": 0.8, "correction_for_the_hole's_images_already_included_eV": -0.01}}, {"line": "C 1s", "atom": "C5", "which_is": "C in RuCp2, bonded to H, 2 C and Ru", "atoms_like_it_with_itself": 5, "bond_lengths_ang": {"H": [1.08], "C": [1.42, 1.43], "Ru": [2.21]}, "height_over_the_clean_face's_outermost_heavy_atom_ang": 2.9, "binding_energy_eV": {"r²SCAN": 284.91, "RPBE": 284.88, "PBEsol": 284.96}, "shifts": [{"from": "free RuCp2's C bonded to H, 2 C and Ru", "eV": {"r²SCAN": -0.46, "RPBE": -0.6, "PBEsol": -0.52}, "initial-state_part_in_r²SCAN_eV": 1.67, "final-state_part_in_r²SCAN_eV": -2.13}], "in_r²SCAN": {"bader_charge_without_and_with_the_hole_e": [-0.07, -1.23], "species'_gain_of_bader_electrons_with_the_hole": 0.77, "range_of_the_like_atoms'_initial-state_shifts_from_this_one_eV": [-0.06, 0.12], "correction_for_the_hole's_images_already_included_eV": -0.02}}, {"line": "C 1s", "atom": "C6", "which_is": "C in RuCp2, bonded to H and 2 C", "atoms_like_it_with_itself": 2, "bond_lengths_ang": {"H": [1.08], "C": [1.37, 1.44]}, "height_over_the_clean_face's_outermost_heavy_atom_ang": 3.1, "binding_energy_eV": {"r²SCAN": 284.21, "RPBE": 284.16, "PBEsol": 284.23}, "shifts": [{"from": "free RuCp2's C bonded to H, 2 C and Ru", "eV": {"r²SCAN": -1.16, "RPBE": -1.32, "PBEsol": -1.26}, "initial-state_part_in_r²SCAN_eV": 0.84, "final-state_part_in_r²SCAN_eV": -2.0}], "in_r²SCAN": {"bader_charge_without_and_with_the_hole_e": [-0.03, -1.26], "species'_gain_of_bader_electrons_with_the_hole": 0.7, "range_of_the_like_atoms'_initial-state_shifts_from_this_one_eV": [0.0, 0.22], "correction_for_the_hole's_images_already_included_eV": -0.03}}, {"line": "Ni 2p3/2", "atom": "Ni7", "which_is": "surface Ni bonded to 4 Si, and to 2 C of the species", "atoms_like_it_with_itself": 1, "bond_lengths_ang": {"Si": [2.22, 2.29, 2.32, 2.34], "species C": [2.31, 2.36]}, "height_over_the_clean_face's_outermost_heavy_atom_ang": 0.1, "binding_energy_eV": {"r²SCAN": 853.0, "RPBE": 852.96, "PBEsol": 852.96}, "shifts": [{"from": "the substrate's own line", "eV": {"r²SCAN": -0.74, "RPBE": -0.72, "PBEsol": -0.7}, "initial-state_part_in_r²SCAN_eV": -0.73, "final-state_part_in_r²SCAN_eV": -0.01}], "in_r²SCAN": {"bader_charge_without_and_with_the_hole_e": [-0.38, -0.01], "correction_for_the_hole's_images_already_included_eV": 0.0}}, {"line": "Si 2p3/2", "atom": "Si8", "which_is": "surface Si bonded to 4 Ni and Si, and to Ru of the species", "atoms_like_it_with_itself": 2, "bond_lengths_ang": {"Ni": [2.27, 2.35, 2.43, 2.46], "Si": [2.57], "species Ru": [2.43]}, "height_over_the_clean_face's_outermost_heavy_atom_ang": 0.2, "binding_energy_eV": {"r²SCAN": 99.1, "RPBE": 99.22, "PBEsol": 99.36}, "shifts": [{"from": "the substrate's own line", "eV": {"r²SCAN": -0.47, "RPBE": -0.46, "PBEsol": -0.41}, "initial-state_part_in_r²SCAN_eV": -0.44, "final-state_part_in_r²SCAN_eV": -0.03}], "in_r²SCAN": {"bader_charge_without_and_with_the_hole_e": [0.4, -0.4], "range_of_the_like_atoms'_initial-state_shifts_from_this_one_eV": [0.0, 0.07], "correction_for_the_hole's_images_already_included_eV": 0.0}}, {"line": "Ni 2p3/2", "atom": "Ni9", "which_is": "surface Ni bonded to 6 Si, and to Ru of the species", "atoms_like_it_with_itself": 1, "bond_lengths_ang": {"Si": [2.31, 2.34, 2.35, 2.38, 2.43, 2.54], "species Ru": [2.95]}, "height_over_the_clean_face's_outermost_heavy_atom_ang": -1.3, "binding_energy_eV": {"r²SCAN": 853.38, "RPBE": 853.32, "PBEsol": 853.32}, "shifts": [{"from": "the substrate's own line", "eV": {"r²SCAN": -0.36, "RPBE": -0.35, "PBEsol": -0.35}, "initial-state_part_in_r²SCAN_eV": -0.26, "final-state_part_in_r²SCAN_eV": -0.1}], "in_r²SCAN": {"bader_charge_without_and_with_the_hole_e": [-0.43, -0.04], "correction_for_the_hole's_images_already_included_eV": 0.0}}, {"line": "Si 2p3/2", "atom": "Si10", "which_is": "surface Si bonded to 4 Ni and Si, and to C of the species", "atoms_like_it_with_itself": 1, "bond_lengths_ang": {"Ni": [2.29, 2.39, 2.39, 2.39], "Si": [2.51], "species C": [1.99]}, "height_over_the_clean_face's_outermost_heavy_atom_ang": 0.0, "binding_energy_eV": {"r²SCAN": 99.46, "RPBE": 99.55, "PBEsol": 99.67}, "shifts": [{"from": "the substrate's own line", "eV": {"r²SCAN": -0.11, "RPBE": -0.12, "PBEsol": -0.1}, "initial-state_part_in_r²SCAN_eV": -0.05, "final-state_part_in_r²SCAN_eV": -0.06}], "in_r²SCAN": {"bader_charge_without_and_with_the_hole_e": [0.82, -0.05], "correction_for_the_hole's_images_already_included_eV": 0.0}}], "agreement_of_the_functionals": {"shifts_whose_sign_they_agree_on": 9, "shifts_whose_sign_they_disagree_on": 0, "other_shifts_within_0.1_eV_of_zero_in_one_or_more": 1, "their_mean_span": "0.10 eV, or 13% of the shifts' mean size"}, "clean_face's_top_atoms'_binding_energies_in_r²SCAN_eV": ["Si bonded to 4 Ni and Si, 0.0 Å deep: 98.99", "Ni bonded to 4 Si, 0.0 Å deep: 852.90", "Si bonded to 5 Ni, 0.0 Å deep: 99.49", "Ni bonded to 5 Si, 0.1 Å deep: 852.82", "Ni bonded to 6 Si, 1.4 Å deep: 853.49", "Si bonded to 6 Ni and Si, 1.7 Å deep: 99.35", "Ni bonded to 6 Si, 2.0 Å deep: 853.55"], "structure": {"about": "In Å, with z along the outward normal. The atoms with lines are numbered, and the rest of the species and the slab's nearest atoms follow.", "cell_ang": [[10.179, 0.0, 0.0], [0.0, 11.095, 0.0], [0.0, 0.0, 21.0]], "atoms": ["Ru1 0.00 0.00 0.00", "C2 1.79 -1.47 0.14", "C3 3.19 -0.94 0.27", "C4 1.75 -2.70 0.80", "C5 -1.77 0.46 1.24", "C6 3.00 -2.90 1.48", "Ni7 1.99 -3.06 -1.52", "Si8 -1.29 -1.48 -1.42", "Ni9 -0.38 0.08 -2.93", "Si10 3.67 -1.51 -1.58", "C 3.83 -1.85 1.21", "H 3.25 -3.77 2.07", "H 4.85 -1.74 1.55", "H 3.34 0.14 0.36", "H 1.08 -1.28 -0.74", "H 0.87 -3.32 0.91", "C 0.29 0.14 2.21", "C -0.98 -0.48 1.95", "C -1.01 1.67 1.09", "C 0.26 1.46 1.72", "H 1.13 -0.34 2.70", "H -1.27 -1.48 2.23", "H -2.79 0.32 0.90", "H -1.38 2.60 0.68", "H 1.06 2.19 1.76", "Si 2.96 -3.98 -3.29", "Ni -3.02 -2.94 -1.63", "Si -2.02 1.72 -3.07", "Si 0.53 -2.16 -3.09", "Si -1.32 -1.02 -4.77", "Si 1.24 1.19 -1.59", "Si 1.26 -5.28 -1.69", "Ni 4.68 0.10 -3.04", "Ni 2.17 -0.50 -3.14", "Ni 4.60 -3.70 -1.77", "Ni -0.54 2.57 -1.59", "Ni -0.51 -3.75 -1.75", "Ni -2.94 -0.50 -2.97", "Si 5.62 -2.10 -3.04", "Si 1.18 0.64 -4.84", "Ni -0.49 2.14 -4.86", "Si -3.94 1.15 -1.62", "Ni -3.04 3.32 -1.73", "Si -2.08 -3.97 -3.33", "Si -1.26 4.81 -1.67", "Si 3.77 -1.04 -4.84", "Ni -5.63 2.58 -1.65", "Ni 2.07 -2.55 -4.89", "Si 0.45 3.55 -3.31"]}, "run_times": ["the ground state of a slab in VASP, in PBEsol and then RPBE and then r²SCAN (101 atoms): 1,405 s on 16 vCPUs (AMD EPYC).", "a core hole of a slab in VASP, in PBEsol and then RPBE and then r²SCAN, 10 runs (101 atoms): 1,045 to 2,775 s each on 16 vCPUs (AMD EPYC, Intel Xeon)."]}